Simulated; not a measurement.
{"material": "amorphous SiO₂/largely crystalline HfO₂ with an oxide layer of 50% Al and 50% Ce, at 10.9×10¹⁴ cations/cm²", "family": "thinner and thicker dipole layers between amorphous silica and largely crystalline hafnia", "design": {"dopant": "Al", "codopant": "Ce", "share": 50, "cations": 12}, "added_cations_1e14_per_cm2": {"Al": 5.44, "Ce": 5.44}, "method": "Learned potentials made this structure. NEP89 quenched the two films, and PET-MAD relaxed them, and then, with every mass set to 25 u, melted the middle of the stack at 5000 K, held it at 3200 K for 4.5 ps, cooled it to 1400 K in 9 ps and then to 100 K, and relaxed it. r²SCAN at 500 eV (PAW, Γ point, dipole correction) then relaxed it for up to 12 steps, towards 0.12 eV/Å. Atoms tagged 0 stayed where the potentials put them, and those tagged 2 moved as one body. The undoped stacks' and crystalline oxides' values were calculated beforehand in the DFT code, with the same PAW files. A threshold shift is the vacuum step of a blank, which is the same stack with a layer of HfO₂, less this stack's. The blank's layer has as many cations as this one. What HSE06 adds to the blank is taken from a blank with eight. No cell was tested for whether bonds still join the silica to the hafnia.", "check_against_measurements": "At this dose the method failed its check. With La, Al and Y, mean shifts from the blank were 0.37 V off, where predicting no shift gives 0.29, though the three came out in the measured order. From the stack with no layer, which wasn't the check's zero, they were 0.20 V off. The measured values were interpolated or scaled from other doses, and the other elements and quantities are unchecked at this one. Measured with Al alone, in other stacks: +40 mV for each 10¹⁴/cm² (Suarez-Segovia et al., IEEE Electron Device Letters), and +0.12 V for 0.56 nm of its oxide (Zheng et al., IEEE Transactions on Electron Devices, 2022). No measured shift was compared for Ce.", "limits": "There is no silicon channel, gate metal or fixed charge, and the layer was put at the interface by hand. The potentials have no explicit long-range electrostatics. PET-MAD's energies favour large dipoles more than r²SCAN's do, so it probably exaggerates differences between layers. The slab's free faces can set its gap. The melt's height is fixed by an assumed volume for each oxide, which the added thickness mostly repeats.", "note": "This is one small glass. Its step scatters from glass to glass by 0.6 to 1.2 V, depending on the layer, so only the mean of many is a prediction. A state's shares are as the DFT code divides it among the atoms, and another division would give other shares.", "zero_of_the_shifts": "The blank only adds HfO₂ to HfO₂, which should shift nothing, yet its vacuum step lies 0.41 ± 0.05 V from that of the stack with no layer, for an unknown cause. So the zero of these shifts is unsure by about that much, and those from the blank were mostly more negative than the measured ones.", "threshold_shift_of_all_cells_V": {"mean": -0.475, "standard_error": 0.065, "cells": 122, "mean_from_the_stack_with_no_layer": -0.058}, "r2SCAN": {"vacuum_step_hafnia_less_silica_eV": -1.689, "slab_gap_eV": 1.453, "highest_filled_state_shares": {"Si": 0.01, "O": 0.86, "Hf": 0.01, "Al": 0.01, "Ce": 0.12}, "lowest_empty_state_shares": {"Si": 0.0, "O": 0.05, "Hf": 0.0, "Al": 0.0, "Ce": 0.95}, "threshold_shift_V": -0.539, "largest_force_left_eV_per_angstrom": 0.06, "dopants": {"Al": {"effective_coordination_number": 4.8, "oxygen_bond_angstrom": 1.854, "share_of_its_oxygens_on_Si": 0.46, "share_of_its_oxygens_on_Hf": 0.38}, "Ce": {"effective_coordination_number": 4.94, "oxygen_bond_angstrom": 2.217, "share_of_its_oxygens_on_Si": 0.41, "share_of_its_oxygens_on_Hf": 0.45}}, "Si_O_Si_bridges": 39, "oxygens_on_one_Si": 19, "O_O_bonds": 0}, "structure_from_the_learned_potentials": {"cell_angstrom": [10.5, 10.5, 30.0], "elements": "Si O O O O O O Si O Si O O Si O Si Si O O O O O O O Si O Si Si Si O Si O O Si O Si O O O Si Si O O O O O O Si Si O O O O O O Si Si O O O O O Si Si O O O O Si O Si O Si O Hf Hf O Hf Hf Hf O O Hf Hf O O Hf Hf O Hf O O O O O O O Hf O Hf Hf O O O Hf O O O O O O Hf O O Hf O O O Hf O O O Hf O O O Hf O Hf O O O O O O O Hf Hf O Hf Hf O O O O Al O O Al Ce O O O O O Ce Al O Al Ce O O Al O Ce O Ce O O O O O O O O Al O Ce", "tags": "000101010101000101100110101010011100000101101001111000110010110010111110122221212221221211212122211112212211221111111222222112211121212112212111111111111111111111111111111111111", "positions_angstrom": [[4.192, 7.309, 6.197], [10.113, 2.678, 6.873], [5.676, 0.878, 5.075], [4.825, 5.999, 9.796], [7.445, 2.252, 6.58], [1.346, 4.389, 14.992], [2.158, 2.069, 6.351], [7.591, 7.312, 12.89], [2.629, 6.923, 5.969], [0.219, 0.825, 11.636], [1.363, 6.406, 8.297], [2.396, 7.805, 10.645], [7.486, 5.762, 8.531], [6.693, 7.176, 8.418], [5.198, 10.013, 5.894], [8.311, 0.286, 9.742], [8.448, 8.192, 6.33], [7.762, 5.243, 10.016], [10.229, 4.407, 12.695], [10.499, 6.681, 5.93], [5.989, 3.708, 5.207], [3.426, 3.062, 10.574], [0.279, 6.31, 10.698], [3.377, 1.341, 7.147], [9.587, 0.145, 10.713], [1.363, 6.176, 6.67], [0.656, 9.397, 15.638], [5.959, 2.256, 5.957], [2.546, 5.2, 10.27], [1.162, 3.162, 7.033], [6.44, 9.789, 6.915], [8.584, 3.218, 14.458], [1.653, 6.501, 9.916], [9.872, 1.816, 12.644], [8.837, 1.728, 7.177], [5.156, 6.067, 5.837], [8.263, 9.516, 8.733], [6.666, 4.734, 7.577], [5.213, 7.354, 9.035], [0.968, 5.972, 15.182], [4.788, 8.552, 5.291], [4.562, 9.918, 12.04], [5.595, 3.983, 10.902], [4.737, 2.256, 7.057], [6.922, 0.176, 10.631], [1.644, 3.34, 8.588], [6.424, 5.077, 5.983], [5.91, 9.501, 11.228], [7.872, 3.472, 11.95], [6.616, 2.073, 15.962], [1.22, 1.802, 10.76], [8.926, 6.031, 7.848], [8.643, 1.626, 8.785], [3.774, 10.405, 6.563], [7.643, 3.312, 15.825], [6.983, 4.637, 11.28], [4.245, 7.67, 7.794], [7.83, 5.786, 5.482], [5.328, 8.628, 9.998], [1.404, 4.589, 6.346], [9.991, 8.419, 15.214], [9.136, 3.23, 12.903], [8.938, 6.659, 6.337], [8.978, 0.225, 6.565], [8.794, 3.554, 16.941], [2.813, 1.052, 8.644], [9.974, 6.033, 15.9], [2.314, 2.296, 9.648], [1.129, 10.194, 12.334], [4.105, 4.749, 10.669], [6.809, 5.883, 12.391], [8.029, 9.513, 7.123], [1.112, 6.532, 13.639], [9.575, 1.511, 24.499], [4.328, 9.344, 23.398], [0.829, 7.905, 24.922], [6.076, 1.509, 24.499], [0.613, 3.085, 19.314], [9.575, 6.76, 24.497], [4.375, 1.713, 21.165], [2.577, 8.227, 23.105], [7.825, 9.347, 23.401], [2.577, 6.757, 24.494], [4.427, 4.374, 21.181], [0.823, 5.464, 24.864], [0.826, 4.093, 23.396], [9.586, 5.763, 20.794], [7.821, 5.467, 24.871], [2.707, 0.509, 20.852], [0.806, 9.663, 21.274], [7.828, 2.659, 24.925], [2.549, 4.096, 19.451], [6.077, 2.979, 23.109], [0.871, 6.838, 20.984], [7.828, 7.908, 24.925], [4.326, 7.905, 24.924], [7.825, 4.097, 23.399], [0.695, 4.327, 21.185], [6.066, 5.784, 20.73], [6.102, 0.426, 20.808], [3.846, 8.894, 17.283], [2.577, 2.977, 23.104], [4.324, 2.656, 24.923], [4.729, 2.824, 16.025], [7.822, 0.218, 24.873], [9.564, 0.258, 22.914], [0.798, 4.529, 17.664], [7.38, 7.175, 14.508], [0.829, 2.655, 24.923], [2.572, 0.253, 22.912], [2.573, 5.652, 20.803], [7.811, 9.676, 21.232], [4.01, 7.558, 14.153], [4.429, 3.044, 19.555], [3.495, 1.321, 16.098], [4.3, 6.9, 20.912], [0.282, 0.457, 15.342], [0.827, 9.343, 23.397], [9.575, 8.232, 23.11], [6.072, 0.256, 22.913], [0.823, 0.214, 24.866], [4.326, 4.094, 23.396], [2.573, 5.503, 22.912], [7.782, 1.659, 21.16], [9.361, 4.41, 19.265], [6.077, 6.757, 24.498], [6.07, 5.506, 22.912], [4.348, 8.325, 19.377], [1.034, 1.631, 20.685], [9.837, 6.791, 18.83], [4.327, 0.214, 24.869], [7.893, 6.199, 17.267], [6.078, 8.23, 23.11], [7.818, 6.842, 20.713], [9.564, 5.507, 22.912], [7.783, 3.015, 19.69], [9.555, 0.437, 20.81], [9.576, 2.981, 23.11], [2.577, 1.508, 24.496], [2.714, 0.168, 17.481], [4.326, 5.463, 24.868], [7.741, 4.354, 21.255], [4.357, 9.588, 21.234], [2.181, 6.457, 16.233], [9.51, 5.252, 17.565], [1.04, 9.415, 17.262], [2.64, 9.563, 19.377], [2.493, 5.193, 17.751], [7.785, 8.304, 18.852], [2.158, 9.014, 15.049], [1.174, 1.802, 17.704], [9.574, 9.618, 19.286], [3.91, 5.206, 12.302], [1.841, 2.165, 13.857], [5.183, 5.814, 14.244], [6.147, 5.725, 17.435], [4.894, 6.502, 16.326], [3.449, 7.819, 15.896], [0.56, 2.445, 15.782], [6.799, 8.544, 12.224], [4.19, 3.81, 14.446], [10.396, 6.162, 12.349], [6.125, 1.91, 19.229], [0.796, 8.326, 19.313], [6.172, 4.481, 19.039], [2.737, 8.804, 12.523], [3.368, 1.392, 18.954], [2.68, 6.635, 18.904], [9.105, 7.251, 12.534], [8.005, 8.717, 16.939], [9.419, 1.89, 19.309], [5.804, 6.927, 18.842], [6.456, 4.495, 15.952], [5.92, 9.583, 19.244], [8.617, 7.445, 15.832], [3.961, 4.045, 17.447], [2.293, 3.752, 12.9]]}, "structure_after_r2SCAN": {"cell_angstrom": [10.5, 10.5, 30.0], "elements": "Si O O O O O O Si O Si O O Si O Si Si O O O O O O O Si O Si Si Si O Si O O Si O Si O O O Si Si O O O O O O Si Si O O O O O O Si Si O O O O O Si Si O O O O Si O Si O Si O Hf Hf O Hf Hf Hf O O Hf Hf O O Hf Hf O Hf O O O O O O O Hf O Hf Hf O O O Hf O O O O O O Hf O O Hf O O O Hf O O O Hf O O O Hf O Hf O O O O O O O Hf Hf O Hf Hf O O O O Al O O Al Ce O O O O O Ce Al O Al Ce O O Al O Ce O Ce O O O O O O O O Al O Ce", "tags": "000101010101000101100110101010011100000101101001111000110010110010111110122221212221221211212122211112212211221111111222222112211121212112212111111111111111111111111111111111111", "positions_angstrom": [[4.192, 7.309, 6.197], [10.113, 2.678, 6.873], [5.676, 0.878, 5.075], [4.85, 6.007, 9.816], [7.445, 2.252, 6.58], [1.319, 4.182, 14.81], [2.158, 2.069, 6.351], [7.548, 7.178, 12.782], [2.629, 6.923, 5.969], [0.237, 0.759, 11.599], [1.363, 6.406, 8.297], [2.411, 7.762, 10.6], [7.486, 5.762, 8.531], [6.693, 7.176, 8.418], [5.198, 10.013, 5.894], [8.318, 0.284, 9.726], [8.448, 8.192, 6.33], [7.804, 5.184, 9.985], [10.206, 4.29, 12.526], [10.499, 6.681, 5.93], [5.989, 3.708, 5.207], [3.404, 3.02, 10.562], [0.29, 6.255, 10.625], [3.377, 1.341, 7.147], [9.612, 0.104, 10.665], [1.363, 6.176, 6.67], [0.604, 9.206, 15.413], [5.959, 2.256, 5.957], [2.574, 5.171, 10.207], [1.162, 3.162, 7.033], [6.44, 9.789, 6.915], [8.595, 3.166, 14.334], [1.668, 6.469, 9.882], [9.873, 1.719, 12.63], [8.837, 1.728, 7.177], [5.156, 6.067, 5.837], [8.263, 9.516, 8.733], [6.666, 4.734, 7.577], [5.213, 7.354, 9.035], [0.936, 5.762, 15.009], [4.788, 8.552, 5.291], [4.633, 9.927, 12.067], [5.583, 3.9, 10.75], [4.737, 2.256, 7.057], [6.949, 0.168, 10.642], [1.644, 3.34, 8.588], [6.424, 5.077, 5.983], [5.939, 9.486, 11.205], [7.827, 3.323, 11.84], [6.631, 1.892, 15.701], [1.208, 1.797, 10.756], [8.926, 6.031, 7.848], [8.643, 1.626, 8.785], [3.774, 10.405, 6.563], [7.598, 3.175, 15.656], [6.971, 4.52, 11.173], [4.245, 7.67, 7.794], [7.83, 5.786, 5.482], [5.293, 8.65, 9.981], [1.404, 4.589, 6.346], [9.955, 8.203, 15.028], [9.114, 3.136, 12.773], [8.938, 6.659, 6.337], [8.978, 0.225, 6.565], [8.688, 3.391, 16.828], [2.813, 1.052, 8.644], [9.934, 5.827, 15.695], [2.294, 2.275, 9.625], [1.156, 10.12, 12.25], [4.118, 4.72, 10.609], [6.765, 5.746, 12.288], [8.029, 9.513, 7.123], [1.112, 6.352, 13.499], [9.543, 1.349, 24.222], [4.296, 9.182, 23.122], [0.797, 7.743, 24.646], [6.044, 1.347, 24.223], [0.586, 2.938, 19.071], [9.543, 6.598, 24.221], [4.342, 1.554, 20.895], [2.545, 8.066, 22.829], [7.793, 9.185, 23.125], [2.545, 6.595, 24.218], [4.408, 4.212, 20.908], [0.791, 5.302, 24.588], [0.794, 3.932, 23.12], [9.562, 5.617, 20.548], [7.789, 5.305, 24.595], [2.676, 0.344, 20.589], [0.782, 9.493, 21.003], [7.796, 2.497, 24.649], [2.528, 3.937, 19.195], [6.045, 2.818, 22.833], [0.85, 6.671, 20.733], [7.796, 7.746, 24.649], [4.294, 7.743, 24.647], [7.793, 3.935, 23.123], [0.67, 4.151, 20.913], [6.046, 5.63, 20.481], [6.072, 0.282, 20.535], [3.803, 8.712, 17.059], [2.545, 2.815, 22.828], [4.292, 2.494, 24.647], [4.72, 2.583, 15.793], [7.79, 0.056, 24.597], [9.532, 0.096, 22.638], [0.759, 4.371, 17.443], [7.3, 7.01, 14.384], [0.797, 2.494, 24.646], [2.54, 0.091, 22.636], [2.559, 5.497, 20.546], [7.774, 9.508, 20.942], [4.03, 7.441, 14.0], [4.392, 2.882, 19.295], [3.587, 1.02, 15.83], [4.262, 6.744, 20.673], [0.212, 0.247, 15.074], [0.795, 9.182, 23.121], [9.543, 8.07, 22.834], [6.04, 0.095, 22.637], [0.791, 0.053, 24.59], [4.294, 3.933, 23.12], [2.541, 5.341, 22.636], [7.759, 1.493, 20.849], [9.345, 4.258, 19.044], [6.045, 6.595, 24.222], [6.038, 5.344, 22.635], [4.324, 8.181, 19.138], [1.004, 1.458, 20.409], [9.806, 6.636, 18.585], [4.295, 0.052, 24.593], [7.869, 6.056, 17.054], [6.046, 8.068, 22.834], [7.798, 6.673, 20.465], [9.532, 5.345, 22.636], [7.762, 2.856, 19.386], [9.54, 0.277, 20.528], [9.544, 2.819, 22.834], [2.545, 1.346, 24.22], [2.685, 0.007, 17.234], [4.294, 5.301, 24.592], [7.685, 4.175, 20.975], [4.322, 9.427, 20.969], [2.16, 6.259, 16.029], [9.482, 5.109, 17.371], [1.001, 9.27, 17.021], [2.61, 9.407, 19.121], [2.471, 4.995, 17.519], [7.749, 8.194, 18.629], [2.111, 8.815, 14.836], [1.153, 1.653, 17.376], [9.567, 9.46, 19.027], [3.926, 5.115, 12.238], [1.853, 1.974, 13.725], [5.151, 5.645, 14.105], [6.131, 5.575, 17.249], [4.829, 6.316, 16.171], [3.419, 7.629, 15.708], [0.415, 2.246, 15.517], [6.802, 8.433, 12.123], [4.181, 3.578, 14.229], [10.38, 6.048, 12.243], [6.084, 1.765, 18.942], [0.781, 8.149, 19.055], [6.137, 4.345, 18.752], [2.819, 8.769, 12.448], [3.31, 1.246, 18.692], [2.653, 6.46, 18.652], [9.063, 7.086, 12.451], [7.961, 8.59, 16.708], [9.414, 1.737, 19.032], [5.786, 6.795, 18.623], [6.412, 4.34, 15.763], [5.872, 9.453, 18.977], [8.564, 7.268, 15.668], [3.893, 3.806, 17.173], [2.303, 3.57, 12.761]]}, "run_times": ["melt and quench of 2 cells with the learned potential PET-MAD, 64 runs (177 atoms): 2,208 to 4,843 s each on 4 vCPUs (AMD EPYC, Intel Xeon).", "r²SCAN relaxation, 127 runs (177 atoms): 506 to 12,526 s each on 16 vCPUs (AMD EPYC, Intel Xeon).", "HSE06 single point, 4 runs (177 atoms): 598 to 713 s each on 16 vCPUs (AMD EPYC).", "r²SCAN relaxation, with no result as it passed its time limit: 21,604 s on 16 vCPUs (AMD EPYC)."]}